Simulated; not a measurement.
{"formula": "Na3Ca2MoO6", "space_group": "C2/m", "property": "effective masses", "method": {"name": "r²SCAN+U without spin–orbit coupling or phonons, as the bare bands' conductivity masses, averaged over each edge's carriers at 300 K", "program": "The DFT code and BoltzTraP2 26.3.1"}, "notes": ["A carrier's mass is the harmonic mean over directions.", "The distance to the next band is the least at one k-point, among the states within 0.1 eV of the edge.", "The moments are held in their order, which a real crystal may have lost at 300 K. Another order, even of nearly the same energy, can halve or double a heavy mass.", "Values are capped at 50 mₑ. A heavier mass is only rough, and the interpolation's noise can make it far too light.", "These masses can depend strongly on the U, and with the same U two codes differed by a quarter in one of our tests. Real carriers in such a crystal may hop as small polarons, which are left out.", "The remaining notes are on the crystal's structure and ground state.", "The gap in r²SCAN+U may be too narrow, but a U on Mo or W can also open a gap in a crystal that is really a metal.", "r²SCAN+U can choose the wrong magnetic order, or give one to a crystal that really has none.", "A U can give moments to a compound with one d electron that really has none, as it does the metal SrVO₃, and VO₂, whose ions really pair."], "caution": "Some of these results are doubtful; see the notes after them.", "structure": {"cell": {"a": 5.689, "b": 9.881, "c": 5.72, "beta": 109.45}, "sites": [["Na", "2a", 0, 0, 0], ["Na", "4g", 0, 0.3333, 0], ["Ca", "4h", 0, 0.1698, 0.5], ["Mo", "2d", 0, 0.5, 0.5], ["O", "4i", 0.2864, 0, 0.7], ["O", "8j", 0.2216, 0.3519, 0.7167]], "relaxed_in": "r²SCAN+U (U = 2.7 eV on Mo)", "starting_structure": "a calculated one from the Alexandria database"}, "values": {"electron_mass_mₑ": 9.2, "electron_masses_by_direction_mₑ": {"along a": 4.2, "along b": 22, "normal to the ab plane": 24}, "electron_density_of_states_mass_mₑ": 9.0, "effective_density_of_conduction_states_at_300_K_per_cm3": 6.7e+20, "distance_to_the_next_conduction_band_of_its_spin_eV": 0.01, "hole_mass_mₑ": 47, "hole_masses_by_direction_mₑ": {"along b": 31, "at 13° from [101]": 42, "at 12° from [10−1]": "over 50"}, "hole_density_of_states_mass_mₑ": 24, "effective_density_of_valence_states_at_300_K_per_cm3": 2.9e+21, "distance_to_the_next_valence_band_of_its_spin_eV": 1.58}, "ground_state": {"method": "r²SCAN+U", "program": "dft", "energy_above_hull_meV_per_atom": 2, "magnetic_order": "antiferromagnetic"}, "notes_on_the_results": {"notes": ["Holes: 30.6 mₑ along b, 41.5 at 13° from [101] and 150 at 12° from [10−1], with a harmonic mean of 47.3. Their density-of-states mass, with all bands and valleys, is 24.0 mₑ. At the edge's own wavevector, the next band of its spin lies 1.80 eV lower. Among the states within 0.1 eV of the edge, that vertical distance falls to about 1.58 eV.", "The magnetic cell is twice as large as the crystal's primitive cell. That folds the bands, so the next band can be the same one, brought from another wavevector."], "on_the_method": {"known_error": "We have no test on magnets or on bands as narrow as its electrons' and holes', whose masses depend strongly on the functional and the U, and whose real carriers often hop as small polarons."}}, "run_times": {"this_property": ["r²SCAN+U single point with band energies, 5 runs (24 atoms, 147 k-points, spin-polarised): from 12 s (bands at 1 k-point) to 51 s (bands at 320 k-points) on 16 vCPUs (AMD EPYC), summing to 3.0 min.", "BoltzTraP2, band interpolation and Boltzmann transport (24 atoms, 6 bands, 89 irreducible k-points): 3 s on 4 vCPUs (AMD EPYC).", "Together these used 49 vCPU-minutes."]}}